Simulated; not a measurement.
{"series": "on several surfaces: ZnEt₂ dissociates at its bond to Et", "what_changes": "the surface", "about": "These values are gathered from the members' own records, and the series may have further members that aren't given here. A pair of members is compared in the methods that have both. The methods disagree on it if two put it in opposite orders, each by more than any stated margin, and it's otherwise too close to tell if one is within that margin. Signs are counted likewise. A percentage is null where the mean size is within the margin. Agreement between methods doesn't show that they're right.", "quantities": [{"quantity": "the barrier from the lowest earlier minimum on the surface to the saddle, in eV", "methods_and_checks": ["Plane-wave PAW DFT on slabs in VASP 6.6.1, with no zero-point terms. A learned potential proposed the structures, r²SCAN+rVV10 converged them, and any other method is a single point on those. This sort of step missed our check against measurements. Against 2 measured activation energies of water's and methanol's sticking on Si(001), with zero-point terms added, r²SCAN+rVV10 was off by 0.45 eV on average (123% of their mean size), and too low in each. On the same structures the error was 0.27 eV (74%) in HSE06-D3(BJ), 0.33 eV (92%) in rev-vdW-DF2, 0.15 eV (40%) in RPBE. An apparent activation energy of sticking is only a rough measure of the saddle's energy from the gas. No precursor was checked. These checks, and any counts of repeated searches, are from calculations in our DFT code, another code. On our DFT code's structures for 81 cases, VASP's barriers and energies differed from that code's by a mean 0.016 eV in r²SCAN+rVV10 (1.4% of their mean size), by 0.009 eV or less in HSE06-D3(BJ) and RPBE (under 1%), and by 0.031 eV in rev-vdW-DF2 (3%). In the 38 quickest of 64 cases that were repeated whole, r²SCAN+rVV10's values differed by a median 0.013 eV (1%). But three of those searches ended with another path or site, and had values up to fourfold, or 1.5 eV, apart. RPBE has no dispersion term, so can put a state that dispersion binds, as it does a large adsorbed molecule, far too high. The methods' agreement is therefore also counted without it."], "members": [{"member": "a free monolayer of h-BN", "r²SCAN+rVV10": 1.4, "HSE06-D3(BJ)": 1.47, "rev-vdW-DF2": 1.45, "RPBE": 1.77}, {"member": "bare Cu₂O(111)", "r²SCAN+rVV10": 0.49, "HSE06-D3(BJ)": 0.36, "rev-vdW-DF2": 0.46, "RPBE": 0.47}, {"member": "bare GaN(10-10)", "note": "A path with no barrier was found."}, {"member": "bare amorphous InGaZnO₄", "note": "A path with no barrier was found."}, {"member": "bare anatase TiO₂(101)", "note": "No path was found."}, {"member": "bare monoclinic HfO₂(-111)", "note": "Its own record lists a doubt.", "r²SCAN+rVV10": 0.72, "HSE06-D3(BJ)": 0.64, "rev-vdW-DF2": 0.63, "RPBE": 0.28}, {"member": "bare monoclinic ZrO₂(-111)", "note": "Its own record lists a doubt. Its saddle is very loose, or another motion's.", "r²SCAN+rVV10": 0.71, "HSE06-D3(BJ)": 0.65, "rev-vdW-DF2": 0.64, "RPBE": 0.38}, {"member": "bare α-Al₂O₃(0001)", "note": "No saddle was found, and the barrier is unknown."}, {"member": "bare β-Si₃N₄(0001)", "note": "A path with no barrier was found."}], "agreement": {"margin": 0.03, "all methods but RPBE": {"on_each_member's_sign": {"agree": 4, "disagree": 0}, "on_each_pair's_order": {"agree": 5, "disagree": 0, "too_close_to_tell": 1}}, "all methods": {"on_each_member's_sign": {"agree": 4, "disagree": 0}, "on_each_pair's_order": {"agree": 3, "disagree": 2, "too_close_to_tell": 1}}, "HSE06-D3(BJ) against r²SCAN+rVV10": {"on_each_member's_sign": {"agree": 4, "disagree": 0}, "on_each_pair's_order": {"agree": 5, "disagree": 0, "too_close_to_tell": 1}, "mean_difference": -0.05, "mean_absolute_difference_as_percent_of_the_mean_size": 10.2, "mean_absolute_difference_in_changes_between_members_as_percent_of_their_mean_size": 22.6}, "rev-vdW-DF2 against r²SCAN+rVV10": {"on_each_member's_sign": {"agree": 4, "disagree": 0}, "on_each_pair's_order": {"agree": 5, "disagree": 0, "too_close_to_tell": 1}, "mean_difference": -0.035, "mean_absolute_difference_as_percent_of_the_mean_size": 7.2, "mean_absolute_difference_in_changes_between_members_as_percent_of_their_mean_size": 16.8}, "RPBE against r²SCAN+rVV10": {"on_each_member's_sign": {"agree": 4, "disagree": 0}, "on_each_pair's_order": {"agree": 3, "disagree": 2, "too_close_to_tell": 1}, "mean_difference": -0.105, "mean_absolute_difference_as_percent_of_the_mean_size": 34.9, "mean_absolute_difference_in_changes_between_members_as_percent_of_their_mean_size": 100.0}}}, {"quantity": "the largest rise on the whole way from the reactants to the products, any desorption included, in eV", "methods_and_checks": ["Plane-wave PAW DFT on slabs in VASP 6.6.1, with no zero-point terms. A learned potential proposed the structures, r²SCAN+rVV10 converged them, and any other method is a single point on those. This sort of step missed our check against measurements. Against 2 measured activation energies of water's and methanol's sticking on Si(001), with zero-point terms added, r²SCAN+rVV10 was off by 0.45 eV on average (123% of their mean size), and too low in each. On the same structures the error was 0.27 eV (74%) in HSE06-D3(BJ), 0.33 eV (92%) in rev-vdW-DF2, 0.15 eV (40%) in RPBE. An apparent activation energy of sticking is only a rough measure of the saddle's energy from the gas. No precursor was checked. These checks, and any counts of repeated searches, are from calculations in our DFT code, another code. On our DFT code's structures for 81 cases, VASP's barriers and energies differed from that code's by a mean 0.016 eV in r²SCAN+rVV10 (1.4% of their mean size), by 0.009 eV or less in HSE06-D3(BJ) and RPBE (under 1%), and by 0.031 eV in rev-vdW-DF2 (3%). In the 38 quickest of 64 cases that were repeated whole, r²SCAN+rVV10's values differed by a median 0.013 eV (1%). But three of those searches ended with another path or site, and had values up to fourfold, or 1.5 eV, apart. RPBE has no dispersion term, so can put a state that dispersion binds, as it does a large adsorbed molecule, far too high. The methods' agreement is therefore also counted without it."], "members": [{"member": "a free monolayer of h-BN", "r²SCAN+rVV10": 1.4, "HSE06-D3(BJ)": 1.47, "rev-vdW-DF2": 1.45, "RPBE": 2.11}, {"member": "bare Cu₂O(111)", "r²SCAN+rVV10": 0.49, "HSE06-D3(BJ)": 0.36, "rev-vdW-DF2": 0.46, "RPBE": 0.47}, {"member": "bare GaN(10-10)", "note": "A path with no barrier was found. The rise from the adsorbed complex is unknown."}, {"member": "bare amorphous InGaZnO₄", "note": "A path with no barrier was found. The rise from the adsorbed complex is unknown."}, {"member": "bare anatase TiO₂(101)", "note": "No path was found."}, {"member": "bare monoclinic HfO₂(-111)", "note": "Its own record lists a doubt.", "r²SCAN+rVV10": 0.72, "HSE06-D3(BJ)": 0.64, "rev-vdW-DF2": 0.63, "RPBE": 0.81}, {"member": "bare monoclinic ZrO₂(-111)", "note": "Its own record lists a doubt. Its saddle is very loose, or another motion's.", "r²SCAN+rVV10": 0.71, "HSE06-D3(BJ)": 0.65, "rev-vdW-DF2": 0.64, "RPBE": 0.91}, {"member": "bare α-Al₂O₃(0001)", "note": "No saddle was found, and the barrier is unknown."}, {"member": "bare β-Si₃N₄(0001)", "note": "No saddle was found.", "r²SCAN+rVV10": 0.0}], "agreement": {"margin": 0.03, "all methods but RPBE": {"on_each_member's_sign": {"agree": 4, "disagree": 0}, "on_each_pair's_order": {"agree": 5, "disagree": 0, "too_close_to_tell": 1}}, "all methods": {"on_each_member's_sign": {"agree": 4, "disagree": 0}, "on_each_pair's_order": {"agree": 5, "disagree": 0, "too_close_to_tell": 1}}, "HSE06-D3(BJ) against r²SCAN+rVV10": {"on_each_member's_sign": {"agree": 4, "disagree": 0}, "on_each_pair's_order": {"agree": 5, "disagree": 0, "too_close_to_tell": 1}, "mean_difference": -0.05, "mean_absolute_difference_as_percent_of_the_mean_size": 10.2, "mean_absolute_difference_in_changes_between_members_as_percent_of_their_mean_size": 22.6}, "rev-vdW-DF2 against r²SCAN+rVV10": {"on_each_member's_sign": {"agree": 4, "disagree": 0}, "on_each_pair's_order": {"agree": 5, "disagree": 0, "too_close_to_tell": 1}, "mean_difference": -0.035, "mean_absolute_difference_as_percent_of_the_mean_size": 7.2, "mean_absolute_difference_in_changes_between_members_as_percent_of_their_mean_size": 16.8}, "RPBE against r²SCAN+rVV10": {"on_each_member's_sign": {"agree": 4, "disagree": 0}, "on_each_pair's_order": {"agree": 5, "disagree": 0, "too_close_to_tell": 1}, "mean_difference": 0.245, "mean_absolute_difference_as_percent_of_the_mean_size": 30.7, "mean_absolute_difference_in_changes_between_members_as_percent_of_their_mean_size": 83.9}}}, {"quantity": "the saddle's energy from the gas, in eV", "methods_and_checks": ["Plane-wave PAW DFT on slabs in VASP 6.6.1, with no zero-point terms. A learned potential proposed the structures, r²SCAN+rVV10 converged them, and any other method is a single point on those. This sort of step missed our check against measurements. Against 2 measured activation energies of water's and methanol's sticking on Si(001), with zero-point terms added, r²SCAN+rVV10 was off by 0.45 eV on average (123% of their mean size), and too low in each. On the same structures the error was 0.27 eV (74%) in HSE06-D3(BJ), 0.33 eV (92%) in rev-vdW-DF2, 0.15 eV (40%) in RPBE. An apparent activation energy of sticking is only a rough measure of the saddle's energy from the gas. No precursor was checked. These checks, and any counts of repeated searches, are from calculations in our DFT code, another code. On our DFT code's structures for 81 cases, VASP's barriers and energies differed from that code's by a mean 0.016 eV in r²SCAN+rVV10 (1.4% of their mean size), by 0.009 eV or less in HSE06-D3(BJ) and RPBE (under 1%), and by 0.031 eV in rev-vdW-DF2 (3%). In the 38 quickest of 64 cases that were repeated whole, r²SCAN+rVV10's values differed by a median 0.013 eV (1%). But three of those searches ended with another path or site, and had values up to fourfold, or 1.5 eV, apart. RPBE has no dispersion term, so can put a state that dispersion binds, as it does a large adsorbed molecule, far too high. The methods' agreement is therefore also counted without it."], "members": [{"member": "a free monolayer of h-BN", "r²SCAN+rVV10": 0.91, "HSE06-D3(BJ)": 0.95, "rev-vdW-DF2": 0.98, "RPBE": 2.11}, {"member": "bare Cu₂O(111)", "r²SCAN+rVV10": -1.42, "HSE06-D3(BJ)": -1.67, "rev-vdW-DF2": -1.03, "RPBE": 0.32}, {"member": "bare GaN(10-10)", "note": "A path with no barrier was found."}, {"member": "bare amorphous InGaZnO₄", "note": "A path with no barrier was found."}, {"member": "bare anatase TiO₂(101)", "note": "No path was found."}, {"member": "bare monoclinic HfO₂(-111)", "note": "Its own record lists a doubt.", "r²SCAN+rVV10": -0.95, "HSE06-D3(BJ)": -1.03, "rev-vdW-DF2": -0.54, "RPBE": 0.81}, {"member": "bare monoclinic ZrO₂(-111)", "note": "Its own record lists a doubt. Its saddle is very loose, or another motion's.", "r²SCAN+rVV10": -0.88, "HSE06-D3(BJ)": -1.02, "rev-vdW-DF2": -0.51, "RPBE": 0.91}, {"member": "bare α-Al₂O₃(0001)", "note": "No saddle was found, and the barrier is unknown."}, {"member": "bare β-Si₃N₄(0001)", "note": "A path with no barrier was found."}], "agreement": {"margin": 0.03, "all methods but RPBE": {"on_each_member's_sign": {"agree": 4, "disagree": 0}, "on_each_pair's_order": {"agree": 5, "disagree": 0, "too_close_to_tell": 1}}, "all methods": {"on_each_member's_sign": {"agree": 1, "disagree": 3}, "on_each_pair's_order": {"agree": 5, "disagree": 0, "too_close_to_tell": 1}}, "HSE06-D3(BJ) against r²SCAN+rVV10": {"on_each_member's_sign": {"agree": 4, "disagree": 0}, "on_each_pair's_order": {"agree": 5, "disagree": 0, "too_close_to_tell": 1}, "mean_difference": -0.108, "mean_absolute_difference_as_percent_of_the_mean_size": 12.3, "mean_absolute_difference_in_changes_between_members_as_percent_of_their_mean_size": 13.2}, "rev-vdW-DF2 against r²SCAN+rVV10": {"on_each_member's_sign": {"agree": 4, "disagree": 0}, "on_each_pair's_order": {"agree": 5, "disagree": 0, "too_close_to_tell": 1}, "mean_difference": 0.31, "mean_absolute_difference_as_percent_of_the_mean_size": 29.8, "mean_absolute_difference_in_changes_between_members_as_percent_of_their_mean_size": 14.7}, "RPBE against r²SCAN+rVV10": {"on_each_member's_sign": {"agree": 1, "disagree": 3}, "on_each_pair's_order": {"agree": 6, "disagree": 0}, "mean_difference": 1.62, "mean_absolute_difference_as_percent_of_the_mean_size": 156.0, "mean_absolute_difference_in_changes_between_members_as_percent_of_their_mean_size": 25.4}}}, {"quantity": "the adsorption energy, in eV", "methods_and_checks": ["Plane-wave PAW DFT on slabs in VASP 6.6.1, with no zero-point terms. A learned potential proposed the structures, r²SCAN+rVV10 converged them, and any other method is a single point on those. This sort of step missed our check against measurements. Against 2 measured activation energies of water's and methanol's sticking on Si(001), with zero-point terms added, r²SCAN+rVV10 was off by 0.45 eV on average (123% of their mean size), and too low in each. On the same structures the error was 0.27 eV (74%) in HSE06-D3(BJ), 0.33 eV (92%) in rev-vdW-DF2, 0.15 eV (40%) in RPBE. An apparent activation energy of sticking is only a rough measure of the saddle's energy from the gas. No precursor was checked. These checks, and any counts of repeated searches, are from calculations in our DFT code, another code. On our DFT code's structures for 81 cases, VASP's barriers and energies differed from that code's by a mean 0.016 eV in r²SCAN+rVV10 (1.4% of their mean size), by 0.009 eV or less in HSE06-D3(BJ) and RPBE (under 1%), and by 0.031 eV in rev-vdW-DF2 (3%). In the 38 quickest of 64 cases that were repeated whole, r²SCAN+rVV10's values differed by a median 0.013 eV (1%). But three of those searches ended with another path or site, and had values up to fourfold, or 1.5 eV, apart. RPBE has no dispersion term, so can put a state that dispersion binds, as it does a large adsorbed molecule, far too high. The methods' agreement is therefore also counted without it."], "members": [{"member": "a free monolayer of h-BN", "r²SCAN+rVV10": -0.49, "HSE06-D3(BJ)": -0.52, "rev-vdW-DF2": -0.46, "RPBE": 0.34}, {"member": "bare Cu₂O(111)", "note": "In its adsorbed state a bond of the surface's own has already changed.", "r²SCAN+rVV10": -1.91, "HSE06-D3(BJ)": -2.03, "rev-vdW-DF2": -1.49, "RPBE": -0.15}, {"member": "bare GaN(10-10)", "note": "Its own record lists a doubt.", "r²SCAN+rVV10": -1.66, "HSE06-D3(BJ)": -1.75, "rev-vdW-DF2": -1.24, "RPBE": -0.02}, {"member": "bare amorphous InGaZnO₄", "note": "It lies at whichever site of one amorphous patch its own search chose, so a difference from another member can be that of their sites.", "r²SCAN+rVV10": -1.77, "HSE06-D3(BJ)": -1.66, "rev-vdW-DF2": -1.35, "RPBE": -0.12}, {"member": "bare anatase TiO₂(101)", "r²SCAN+rVV10": -1.03, "HSE06-D3(BJ)": -1.11, "rev-vdW-DF2": -0.75, "RPBE": 0.43}, {"member": "bare monoclinic HfO₂(-111)", "note": "Its own record lists a doubt.", "r²SCAN+rVV10": -1.67, "HSE06-D3(BJ)": -1.67, "rev-vdW-DF2": -1.17, "RPBE": 0.52}, {"member": "bare monoclinic ZrO₂(-111)", "note": "Its own record lists a doubt.", "r²SCAN+rVV10": -1.59, "HSE06-D3(BJ)": -1.67, "rev-vdW-DF2": -1.15, "RPBE": 0.53}], "agreement": {"margin": 0.03, "all methods but RPBE": {"on_each_member's_sign": {"agree": 7, "disagree": 0}, "on_each_pair's_order": {"agree": 16, "disagree": 1, "too_close_to_tell": 4}}, "all methods": {"on_each_member's_sign": {"agree": 2, "disagree": 4, "too_close_to_tell": 1}, "on_each_pair's_order": {"agree": 10, "disagree": 6, "too_close_to_tell": 5}}, "HSE06-D3(BJ) against r²SCAN+rVV10": {"on_each_member's_sign": {"agree": 7, "disagree": 0}, "on_each_pair's_order": {"agree": 16, "disagree": 1, "too_close_to_tell": 4}, "mean_difference": -0.0414, "mean_absolute_difference_as_percent_of_the_mean_size": 5.0, "mean_absolute_difference_in_changes_between_members_as_percent_of_their_mean_size": 15.8}, "rev-vdW-DF2 against r²SCAN+rVV10": {"on_each_member's_sign": {"agree": 7, "disagree": 0}, "on_each_pair's_order": {"agree": 19, "disagree": 0, "too_close_to_tell": 2}, "mean_difference": 0.359, "mean_absolute_difference_as_percent_of_the_mean_size": 24.8, "mean_absolute_difference_in_changes_between_members_as_percent_of_their_mean_size": 29.7}, "RPBE against r²SCAN+rVV10": {"on_each_member's_sign": {"agree": 2, "disagree": 4, "too_close_to_tell": 1}, "on_each_pair's_order": {"agree": 13, "disagree": 5, "too_close_to_tell": 3}, "mean_difference": 1.66, "mean_absolute_difference_as_percent_of_the_mean_size": 115.1, "mean_absolute_difference_in_changes_between_members_as_percent_of_their_mean_size": 94.8}}}, {"quantity": "the reaction energy, in eV", "methods_and_checks": ["Plane-wave PAW DFT on slabs in VASP 6.6.1, with no zero-point terms. A learned potential proposed the structures, r²SCAN+rVV10 converged them, and any other method is a single point on those. This sort of step missed our check against measurements. Against 2 measured activation energies of water's and methanol's sticking on Si(001), with zero-point terms added, r²SCAN+rVV10 was off by 0.45 eV on average (123% of their mean size), and too low in each. On the same structures the error was 0.27 eV (74%) in HSE06-D3(BJ), 0.33 eV (92%) in rev-vdW-DF2, 0.15 eV (40%) in RPBE. An apparent activation energy of sticking is only a rough measure of the saddle's energy from the gas. No precursor was checked. These checks, and any counts of repeated searches, are from calculations in our DFT code, another code. On our DFT code's structures for 81 cases, VASP's barriers and energies differed from that code's by a mean 0.016 eV in r²SCAN+rVV10 (1.4% of their mean size), by 0.009 eV or less in HSE06-D3(BJ) and RPBE (under 1%), and by 0.031 eV in rev-vdW-DF2 (3%). In the 38 quickest of 64 cases that were repeated whole, r²SCAN+rVV10's values differed by a median 0.013 eV (1%). But three of those searches ended with another path or site, and had values up to fourfold, or 1.5 eV, apart. RPBE has no dispersion term, so can put a state that dispersion binds, as it does a large adsorbed molecule, far too high. The methods' agreement is therefore also counted without it."], "members": [{"member": "a free monolayer of h-BN", "r²SCAN+rVV10": 0.81, "HSE06-D3(BJ)": 0.86, "rev-vdW-DF2": 0.86, "RPBE": 1.99}, {"member": "bare Cu₂O(111)", "note": "In HSE06-D3(BJ) another of its products lies lower.", "r²SCAN+rVV10": -1.84, "HSE06-D3(BJ)": -1.73, "rev-vdW-DF2": -1.46, "RPBE": -0.14}, {"member": "bare GaN(10-10)", "note": "Its own record lists a doubt. In RPBE another of its products lies lower.", "r²SCAN+rVV10": -2.89, "HSE06-D3(BJ)": -2.96, "rev-vdW-DF2": -2.52, "RPBE": -1.25}, {"member": "bare amorphous InGaZnO₄", "note": "It lies at whichever site of one amorphous patch its own search chose, so a difference from another member can be that of their sites.", "r²SCAN+rVV10": -2.61, "HSE06-D3(BJ)": -2.6, "rev-vdW-DF2": -2.19, "RPBE": -0.94}, {"member": "bare anatase TiO₂(101)", "r²SCAN+rVV10": -1.06, "HSE06-D3(BJ)": -1.13, "rev-vdW-DF2": -0.59, "RPBE": 0.83}, {"member": "bare monoclinic HfO₂(-111)", "note": "Its own record lists a doubt.", "r²SCAN+rVV10": -1.28, "HSE06-D3(BJ)": -1.34, "rev-vdW-DF2": -0.9, "RPBE": 0.61}, {"member": "bare monoclinic ZrO₂(-111)", "note": "Its own record lists a doubt.", "r²SCAN+rVV10": -1.13, "HSE06-D3(BJ)": -1.25, "rev-vdW-DF2": -0.8, "RPBE": 0.66}, {"member": "bare α-Al₂O₃(0001)", "note": "Its own record lists a doubt. A deeper minimum, in which a bond had already parted, isn't counted.", "r²SCAN+rVV10": -2.66, "HSE06-D3(BJ)": -2.76, "rev-vdW-DF2": -2.22, "RPBE": -0.91}, {"member": "bare β-Si₃N₄(0001)", "note": "In RPBE another of its products lies lower.", "r²SCAN+rVV10": -4.24, "HSE06-D3(BJ)": -4.37, "rev-vdW-DF2": -3.89, "RPBE": -2.36}], "agreement": {"margin": 0.03, "all methods but RPBE": {"on_each_member's_sign": {"agree": 9, "disagree": 0}, "on_each_pair's_order": {"agree": 35, "disagree": 0, "too_close_to_tell": 1}}, "all methods": {"on_each_member's_sign": {"agree": 6, "disagree": 3}, "on_each_pair's_order": {"agree": 35, "disagree": 0, "too_close_to_tell": 1}}, "HSE06-D3(BJ) against r²SCAN+rVV10": {"on_each_member's_sign": {"agree": 9, "disagree": 0}, "on_each_pair's_order": {"agree": 36, "disagree": 0}, "mean_difference": -0.0422, "mean_absolute_difference_as_percent_of_the_mean_size": 3.9, "mean_absolute_difference_in_changes_between_members_as_percent_of_their_mean_size": 5.7}, "rev-vdW-DF2 against r²SCAN+rVV10": {"on_each_member's_sign": {"agree": 9, "disagree": 0}, "on_each_pair's_order": {"agree": 35, "disagree": 0, "too_close_to_tell": 1}, "mean_difference": 0.354, "mean_absolute_difference_as_percent_of_the_mean_size": 17.2, "mean_absolute_difference_in_changes_between_members_as_percent_of_their_mean_size": 7.2}, "RPBE against r²SCAN+rVV10": {"on_each_member's_sign": {"agree": 6, "disagree": 3}, "on_each_pair's_order": {"agree": 35, "disagree": 0, "too_close_to_tell": 1}, "mean_difference": 1.71, "mean_absolute_difference_as_percent_of_the_mean_size": 83.1, "mean_absolute_difference_in_changes_between_members_as_percent_of_their_mean_size": 13.6}}}]}